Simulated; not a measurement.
{"subject": "Diffusion of one Ir adatom at a B step (with a triangular microfacet) of Zr(0001)", "series": ["Adatoms at a B step (with a triangular microfacet) of Zr(0001), in which the adatom changes", "Ir adatoms at a B step (with a triangular microfacet) of metals' close-packed faces, in which the substrate's metal changes"], "substrate": "The cell has Zr₁₀₈ and one adatom, in 9.55 × 22.64 Å at 90°, and is 26.2 Å high. It was cut from the hcp crystal (a = 3.185 Å in PBEsol, and r²SCAN+rVV10's c/a of 1.589), with close-packed rows along x, and its lowest 54 atoms are held. The slab is the vicinal (1 0 -1 8) face, whose straight steps have no kinks and lie only four or five rows apart. The clean slab was relaxed in each semilocal method, also from one random shake, which found nothing lower by over 0.02 eV. No other reconstruction was tried, whatever the real face does.", "method": {"PBEsol": "Plane-wave PAW in the DFT code, with a cutoff of 420 eV (the middle of a smooth one), 3 × 2 k-points shifted off Γ, Gaussian smearing of 0.15 eV extrapolated to zero, and a dipole correction. Sites and saddles were run without spin, unless a test of each found a lower magnetic state. Each site and saddle is converged to 0.03 eV/Å on DFT's own forces, and each saddle's DFT curvature along its path is negative or nearly zero, unless a doubt says otherwise. Forces had an SCF tolerance of 1e-6 eV an atom, which is looser than the default. Each energy had the default, and the program's search for lower electronic states. In a magnetic slab that search keeps the order of the slab's moments.", "r²SCAN+rVV10": "Converged in the same way at its own lattice constant (+1.5%), with a cutoff of 570 eV. PBEsol's points didn't give its barriers, so it had a search of its own, from those paths.", "RPBE": "Converged in the same way at its own lattice constant (+2.4%), with a cutoff of 420 eV. PBEsol's points didn't give its barriers, so it had a search of its own, from those paths.", "search": "The learned potential PET-MAD-S v1.6.0 and then PET-OMAD-S v1.0.0, corrected to this case's 53 PBEsol points, proposed the structures. From 22 unlike places it found 6 sites and traced 6 paths between sites, and 4 exchanges with one surface atom, of which DFT followed the lowest if it came within about 0.6 eV of the hops. Every energy here is DFT's, but which sites a saddle joins, and the stability of each point in other directions, rest on that corrected potential.", "left_out": "The energies have no zero-point or thermal part, and no spin–orbit coupling. The cell is neutral, and the surface has no defects but those named."}, "known_errors": ["Against 5 measured barriers along steps, r²SCAN+rVV10's median error is 35% (0.27 eV), and against 10 measured Ehrlich–Schwoebel barriers it is 0.15 eV (120% of their mean size), with 0.68 eV the worst. PBEsol's are 39% and 136%, and RPBE's 30% and 98%. Always guessing the median measured value would err by 18% and 0.05 eV (44%), so both miss our marks. It was noticed afterwards that one measured descent probably counts from a trap at the step's brink. Counted so, r²SCAN+rVV10's median error falls to 0.10 eV (85%), which still misses. Real steps have kinks, at which descent can be easier. On flat faces, mostly of metals, r²SCAN+rVV10's barriers have a median error of 26% against 87 measurements, which misses our mark of 20%.", "Against 26 measured adsorption energies of metal atoms, nearly all on metals, r²SCAN+rVV10's median error is 26% (0.53 eV; always guessing the measured median gives 15%), and it binds too strongly in 21. That misses our mark of 10%.", "A harder search from other starts, begun on another potential, was made for 7 random cases of this sort (1 slower one had not ended, and may do worse). It changed none of 27 barriers by over 0.03 eV, and 1 more had a value in only one of the searches. Rearranged structures are only met by chance, and it met one over 0.1 eV below the usual search's lowest in none of those cases.", "In 4 random cases at steps, one more layer with a finer k-mesh and more vacuum changed barriers by a mean of 0.02 eV (4% of their mean size) and at most 0.05 eV, and adsorption energies by a mean of 0.01 eV (1% or less of their mean size) and at most 0.01 eV. It changed one case's Ehrlich–Schwoebel barriers by more, from +0.09 to -0.06 eV by a hop, and from -0.07 to -0.16 by exchange. Wider terraces weren't tried. "], "meanings": "An adsorption energy is from the clean slab and the free atom, and is negative where the atom binds. The terrace's hop runs along the step, between the first and second rows behind the edge's own. A barrier for descending counts from the lowest site at the brink, or from the terrace's if the brink has none. An Ehrlich–Schwoebel barrier is the descent's saddle less that of the terrace's hop. In an exchange the adatom takes the place of an atom of the edge, and pushes it out to the step's foot. Exchange on the terrace and along the foot isn't covered, though on some (100) faces it is the terrace's easier move.", "doubts": ["Some of these results are doubtful; see the notes after them."], "energies_eV": {"barrier for hopping on the terrace": {"r²SCAN+rVV10": 0.365, "RPBE": 0.349}, "barrier for hopping along the step's foot": {"PBEsol": 0.082, "r²SCAN+rVV10": 0.15, "RPBE": 0.115}, "barrier for descending by a hop": {"PBEsol": 2.003, "r²SCAN+rVV10": 1.949, "RPBE": 1.792}, "Ehrlich–Schwoebel barrier, by a hop": {"PBEsol": 1.56, "r²SCAN+rVV10": 1.438, "RPBE": 1.366}, "barrier for descending by exchange": {"PBEsol": 0.215, "r²SCAN+rVV10": 0.312, "RPBE": 0.407}, "Ehrlich–Schwoebel barrier, by exchange": {"PBEsol": -0.228, "r²SCAN+rVV10": -0.199, "RPBE": -0.018}, "energy at the step's foot, from the terrace": {"PBEsol": -0.609, "r²SCAN+rVV10": -0.705, "RPBE": -0.396}, "adsorption energy at the step's foot": {"PBEsol": -9.591, "r²SCAN+rVV10": -8.939, "RPBE": -8.045}}, "agreement_between_methods": ["The barrier for hopping along the step's foot spans 0.068 eV among these 3 methods, or 59% of their mean size.", "The adsorption energy at the step's foot spans 1.546 eV among these 3 methods, or 17% of their mean size.", "Of descent by a hop and descent by exchange, descent by exchange is lower in PBEsol, r²SCAN+rVV10 and RPBE.", "They agree on the sign of each energy that more than one of them gives."], "rates_per_second": {"about": "At 25, 100, 250 and 400 °C, for crossing one copy of that saddle from the site that its barrier counts from, by transition-state theory with no tunnelling or recrossing. Every method takes PBEsol's prefactors, which treat the adatom alone, on a held slab, as a quantum harmonic oscillator. The prefactors haven't been checked against measurements, and an error of 0.1 eV in a barrier changes a rate 49-fold at 25 °C and 5.6-fold at 400 °C.", "hopping on the terrace": {"prefactor": "2.9e12, 2.9e12, 2.8e12, 2.8e12 (from vibrations of 2.3, 2.6 and 4.7 THz at the site, and 2.3 and 4.4 THz across the saddle)", "PBEsol": "8.5e5, 1.7e7, 5.4e8, 3.7e9", "r²SCAN+rVV10": "1.9e6, 3.4e7, 8.7e8, 5.3e9", "RPBE": "3.6e6, 5.5e7, 1.2e9, 6.9e9", "fastest_over_slowest": "4.2, 3.2, 2.3, 1.9"}, "hopping along the step's foot": {"prefactor": "1.7e12, 1.7e12, 1.7e12, 1.7e12 (from vibrations of 2.2, 2.9 and 3.8 THz at the site, and 3.6 and 4.0 THz across the saddle)", "note": "The barrier is under 3 kT from 100 °C in PBEsol, and from 250 °C in RPBE, and from 400 °C in r²SCAN+rVV10. The motion is then no longer by separate hops, and the rate is only a scale.", "PBEsol": "6.8e10, 1.3e11, 2.7e11, 4.1e11", "r²SCAN+rVV10": "4.9e9, 1.6e10, 6.0e10, 1.3e11", "RPBE": "1.9e10, 4.7e10, 1.3e11, 2.3e11", "fastest_over_slowest": "14, 8.3, 4.5, 3.2"}, "descending by a hop": {"prefactor": "2.3e12, 2.3e12, 2.3e12, 2.3e12 (from vibrations of 2.3, 2.7 and 4.8 THz at the site, and 3.0 and 4.3 THz across the saddle)", "PBEsol": "3.2e-22, 2.1e-15, 1.2e-7, 2.3e-3", "r²SCAN+rVV10": "2.6e-21, 1.1e-14, 3.9e-7, 5.9e-3", "RPBE": "1.2e-18, 1.5e-12, 1.3e-5, 8.8e-2", "fastest_over_slowest": "3.7e3, 7.1e2, 1.1e2, 38"}, "descending by exchange": {"prefactor": "2.9e12, 2.9e12, 2.8e12, 2.8e12 (assumed to be that for hopping on the terrace, so these rates may be tenfold off or more)", "PBEsol": "6.6e8, 3.6e9, 2.4e10, 7.0e10", "r²SCAN+rVV10": "1.5e7, 1.7e8, 2.8e9, 1.3e10", "RPBE": "3.8e5, 9.1e6, 3.4e8, 2.5e9", "fastest_over_slowest": "1.8e3, 3.9e2, 71, 27"}}, "sites_and_saddles_in_PBEsol": {"terrace site": {"nearest_neighbours_A": "1 Zr at 2.50, 2 Zr at 2.52", "distance_beyond_the_edge's_row_A": -3.71, "height_over_the_edge's_row_A": 1.84, "most_displaced_atom_of_the_slab": "Zr, by 0.07 Å", "adatom's_Hirshfeld_moment_muB": 0.0, "change_in_the_work_function_eV": 0.01, "atoms_around_the_adatom_A": "Ir 0.00 0.00 0.00; Zr 0.00 -1.39 -2.08; Zr 1.57 1.35 -1.44; Zr -1.58 1.35 -1.44; Zr 3.16 -1.41 -2.01; Zr -3.17 -1.41 -2.01; Zr -0.01 4.04 -0.98"}, "saddle on the terrace": {"nearest_neighbours_A": "1 Zr at 2.52, 2 Zr at 2.53", "distance_beyond_the_edge's_row_A": -4.44, "height_over_the_edge's_row_A": 1.86, "most_displaced_atom_of_the_slab": "Zr, by 0.10 Å", "adatom's_Hirshfeld_moment_muB": 0.0, "change_in_the_work_function_eV": 0.03, "adatom's_rough_share_of_the_motion_along_the_path": 0.52, "atoms_around_the_adatom_A": "Ir 0.00 0.00 0.00; Zr -0.01 2.17 -1.28; Zr 1.58 -0.66 -1.86; Zr -1.58 -0.66 -1.86; Zr 3.20 2.11 -1.24; Zr -3.21 2.11 -1.24"}, "site at the brink": {"energy_over_the_terrace_site_eV": -0.056, "nearest_neighbours_A": "2 Zr at 2.49, 1 Zr at 2.51", "distance_beyond_the_edge's_row_A": -0.89, "height_over_the_edge's_row_A": 1.73, "most_displaced_atom_of_the_slab": "Zr, by 0.11 Å", "adatom's_Hirshfeld_moment_muB": 0.0, "change_in_the_work_function_eV": 0.08, "atoms_around_the_adatom_A": "Ir 0.00 0.00 0.00; Zr 1.56 1.29 -1.45; Zr -1.56 1.29 -1.45; Zr 0.00 -1.45 -2.05; Zr 3.17 -1.38 -1.91; Zr -3.17 -1.38 -1.91"}, "saddle of the descent by a hop": {"energy_over_the_terrace_site_eV": 1.946, "nearest_neighbours_A": "2 Zr at 2.40", "distance_beyond_the_edge's_row_A": 1.11, "height_over_the_edge's_row_A": 1.37, "most_displaced_atom_of_the_slab": "Zr, by 0.13 Å", "adatom's_Hirshfeld_moment_muB": 0.0, "change_in_the_work_function_eV": 0.16, "adatom's_rough_share_of_the_motion_along_the_path": 0.85, "atoms_around_the_adatom_A": "Ir 0.00 0.00 0.00; Zr -1.67 -0.68 -1.59; Zr 1.67 -0.68 -1.59; Zr 0.00 0.49 -3.84; Zr 0.00 -3.49 -2.02; Zr -1.59 3.04 -2.96; Zr 1.59 3.04 -2.96"}, "saddle of the descent by exchange": {"energy_over_the_terrace_site_eV": 0.158, "nearest_neighbours_A": "1 Zr at 2.50, 1 Zr at 2.56, 1 Zr at 2.64, 1 Zr at 2.79", "distance_beyond_the_edge's_row_A": -1.12, "height_over_the_edge's_row_A": 1.5, "most_displaced_atom_of_the_slab": "Zr, by 0.64 Å", "adatom's_Hirshfeld_moment_muB": 0.0, "change_in_the_work_function_eV": 0.04, "adatom's_rough_share_of_the_motion_along_the_path": 0.23, "atoms_around_the_adatom_A": "Ir 0.00 0.00 0.00; Zr -0.98 2.01 -1.12; Zr 0.89 -1.51 -1.87; Zr 1.99 1.25 -1.22; Zr -2.14 -0.94 -1.52; Zr -0.58 0.15 -3.89"}, "site at the step's foot": {"energy_over_the_terrace_site_eV": -0.609, "nearest_neighbours_A": "1 Zr at 2.50, 1 Zr at 2.62, 1 Zr at 2.69, 1 Zr at 2.72, 1 Zr at 2.78", "distance_beyond_the_edge's_row_A": 2.04, "height_over_the_edge's_row_A": -0.53, "most_displaced_atom_of_the_slab": "Zr, by 0.23 Å", "adatom's_Hirshfeld_moment_muB": 0.0, "change_in_the_work_function_eV": 0.1, "atoms_around_the_adatom_A": "Ir 0.00 0.00 0.00; Zr 0.36 -0.87 -2.32; Zr -1.29 -2.27 0.15; Zr 1.80 -2.00 0.09; Zr -1.34 1.91 -1.41; Zr 1.81 1.70 -1.26; Zr -2.83 -0.86 -1.97"}, "saddle along the step's foot": {"energy_over_the_terrace_site_eV": -0.527, "nearest_neighbours_A": "1 Zr at 2.51, 1 Zr at 2.56, 2 Zr at 2.61", "distance_beyond_the_edge's_row_A": 2.03, "height_over_the_edge's_row_A": -0.62, "most_displaced_atom_of_the_slab": "Zr, by 0.43 Å", "adatom's_Hirshfeld_moment_muB": 0.0, "change_in_the_work_function_eV": 0.04, "adatom's_rough_share_of_the_motion_along_the_path": 0.55, "atoms_around_the_adatom_A": "Ir 0.00 0.00 0.00; Zr 0.00 -2.48 0.38; Zr -0.01 2.05 -1.52; Zr 1.57 -0.80 -1.92; Zr -1.58 -0.80 -1.92; Zr 3.12 1.76 -1.20; Zr -3.13 1.76 -1.20; Zr 3.16 -2.15 0.18; Zr -3.17 -2.15 0.18"}}, "clean_surface": {"work_function_eV": {"PBEsol": 3.9, "r²SCAN+rVV10": 3.82, "RPBE": 3.65}, "largest_Hirshfeld_moment_of_an_atom_muB": {"PBEsol": 0.0, "r²SCAN+rVV10": 0.97, "RPBE": 0.48}}, "free_atom": {"moment_muB": {"PBEsol": 3.0, "r²SCAN+rVV10": 3.0, "RPBE": 3.0}}, "notes_on_the_results": {"doubts": ["For the terrace site, saddle on the terrace, site at the brink, saddle of the descent by a hop, saddle of the descent by exchange, site at the step's foot, saddle along the step's foot and clean slab, the program warned in RPBE that it couldn't confirm the electronic state as the lowest.", "The clean slab is magnetic in r²SCAN+rVV10 (up to 0.97 μB on an atom) and RPBE (up to 0.48 μB on an atom), but not in PBEsol. That magnetism may be an error of the functional, which its values then carry."]}, "run_times": ["r²SCAN+rVV10 relaxation of a bulk metal in the DFT code (2 atoms): 15 s on 8 vCPUs (AMD EPYC).", "r²SCAN+rVV10 relaxation of a clean slab (108 atoms): 308 s on one H100.", "PBEsol relaxation of a bulk metal in the DFT code (2 atoms): 10 s on 8 vCPUs (AMD EPYC).", "PBEsol relaxation of a clean slab, 2 runs (108 atoms): 24 to 37 s each on one H100.", "search for sites and paths on the learned potential PET-MAD-S v1.6.0 (109 atoms): 2,119 s on 8 vCPUs (AMD EPYC).", "PBEsol single points that steer the search in the DFT code, 13 runs (109 atoms): 20 to 36 s each on one H100.", "search for sites and paths on the learned potential PET-OMAD-S v1.0.0, corrected to the DFT points so far (109 atoms): 474 s on 16 vCPUs (AMD EPYC).", "search for sites and paths on the learned potential PET-OMAD-S v1.0.0, corrected to the DFT points so far, 6 runs (109 atoms): 325 to 816 s each on 8 vCPUs (AMD EPYC, Intel Xeon).", "PBEsol points that settle a minimum, and its search for lower states, in the DFT code, 3 runs (109 atoms): 45 to 65 s each on one H100.", "PBEsol points that settle a saddle, and its search for lower states, in the DFT code, 5 runs (109 atoms): 49 to 81 s each on one H100.", "PBEsol single point of a clean slab, with the search for lower states, in the DFT code (108 atoms): 32 s on one H100.", "PBEsol states of a free atom in the DFT code (1 atoms): 30 s on 8 vCPUs (AMD EPYC).", "PBEsol single points for the adatom's vibrations in the DFT code, 6 runs (109 atoms): 26 to 40 s each on one H100.", "r²SCAN+rVV10 single point of a clean slab, with the search for lower states, in the DFT code (108 atoms): 100 s on one H100.", "r²SCAN+rVV10 states of a free atom in the DFT code (1 atoms): 242 s on 8 vCPUs (AMD EPYC).", "r²SCAN+rVV10 points that settle a minimum, and its search for lower states, in the DFT code, 3 runs (109 atoms): 149 to 245 s each on one H100.", "r²SCAN+rVV10 points that settle a saddle, and its search for lower states, in the DFT code, 6 runs (109 atoms): 165 to 215 s each on one H100.", "r²SCAN+rVV10 single points that steer the search in the DFT code (109 atoms): 70 s on one H100.", "RPBE relaxation of a bulk metal in the DFT code (2 atoms): 9 s on 8 vCPUs (AMD EPYC).", "RPBE relaxation of a clean slab, 2 runs (108 atoms): 90 to 130 s each on one H100.", "RPBE single point of a clean slab, with the search for lower states, in the DFT code (108 atoms): 110 s on one H100.", "RPBE states of a free atom in the DFT code (1 atoms): 49 s on 8 vCPUs (AMD EPYC).", "RPBE points that settle a minimum, and its search for lower states, in the DFT code, 4 runs (109 atoms): 109 to 154 s each on one H100.", "RPBE points that settle a saddle, and its search for lower states, in the DFT code, 5 runs (109 atoms): 147 to 321 s each on one H100.", "RPBE single points that steer the search in the DFT code (109 atoms): 51 s on one H100."]}